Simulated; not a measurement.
{"formula": "EuSn", "space_group": "Cmcm", "property": "electric field gradients and quadrupole couplings", "method": {"name": "r²SCAN", "program": "dft", "known_error": "In our tests on 74 crystals, none a known magnet or with a U, 83 quadrupole couplings lay typically 10% from the measured ones, but small ones can be far off, and in four salts with nearly degenerate d orbitals Fe's Mössbauer splittings were mostly 1.6 to 3 times too large."}, "notes": ["The gradients are for atoms at rest. Vzz is the tensor's principal value of largest size. A coupling is the size of eQVzz/h, for the isotope's tabulated quadrupole moment Q (Stone, IAEA, INDC(NDS)-0833, 2021).", "Spin–orbit coupling is left out, which can move the gradients at and beside Eu and Sn. In our tests it moved some heavy elements' by next to nothing, and Bi's in Bi₂Se₃ by over half.", "We haven't compared a gradient at Eu with measurement, so the known error doesn't cover it.", "The gradients are those of the magnetic state, whose order, uneven filling of the orbitals or slight distortion can give a site a gradient or an asymmetry that the structure's symmetry forbids. Where it makes a site's atoms differ, the largest is given. An NQR line leaves out the hyperfine field of that order, which would split it.", "The remaining notes are on the crystal's structure and ground state.", "r²SCAN puts Eu's filled 4f levels too high, which narrows the gap of a compound of divalent Eu or closes it, and its volume can be 5% too small.", "r²SCAN can choose the wrong magnetic order in a metal."], "caution": "Some of these results are doubtful; see the notes after them.", "values": {"sites": {"Eu": {"Vzz_1e21_V_per_m2": -3.23, "asymmetry": 0.08, "Vzz_axis": "along c", "isotope": "151Eu", "quadrupole_coupling_size_MHz": 70.6, "highest_NQR_line_MHz": 21.2}, "Sn": {"Vzz_1e21_V_per_m2": -17.3, "asymmetry": 0.51}}}, "structure": {"cell": {"a": 4.908, "b": 11.827, "c": 4.443}, "sites": [["Eu", "4c", 0, 0.1352, 0.25], ["Sn", "4c", 0, 0.4185, 0.25]], "relaxed_in": "r²SCAN", "starting_structure": "a calculated one from the Materials Project"}, "ground_state": {"method": "r²SCAN", "program": "dft", "energy_above_hull_meV_per_atom": 0, "magnetic_order": "ferromagnetic"}, "notes_on_the_results": {"notes": ["At Sn, a coarser mesh of k-points may change the gradient by up to a quarter, or by 0.04 × 10²¹ V/m² where it is small.", "The remaining notes are on the crystal's structure and ground state.", "Spin–orbit coupling takes the ground state's density of states at the Fermi level from 0.68 to 1.29 per eV per atom. So large a change may come from a sharp peak, and is then unreliable."]}, "run_times": {"this_property": ["r²SCAN single point with electric field gradients, 2 runs (4 atoms, spin-polarised): 53 s (3,234 k-points) and 3.0 min (8,064 k-points) on 16 vCPUs (AMD EPYC)."]}}